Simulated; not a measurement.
{"formula": "HfVO4F", "space_group": "C2/m", "property": "Bader charges", "method": {"name": "r²SCAN, with Bader's analysis of the density", "program": "our DFT code", "known_error": "In our tests on over 100 crystals, our DFT code's and VASP's mean charges of an element differed by 0.01 e in the median, and by about 0.3 e at most, in perchlorates, where our DFT code's match a calculation with all the electrons."}, "notes": ["Sites are numbered by element in the order of the structure's list, and are given only where an element's atoms differ by 0.05 e or more.", "A Bader charge is not an oxidation state: in a salt it's usually smaller, and in an alloy it also counts how the atoms share the space.", "Our own script averages the atoms' charges, and gives any maximum of the density on a bond between two like atoms of a non-metal or metalloid to those atoms.", "The values leave out spin–orbit coupling.", "The remaining notes are on the crystal's structure and ground state.", "In our tests on thirteen oxides of pentavalent V, the gap in r²SCAN was from 13% narrower than the measured one to 30% wider, and more often wider."], "structure": {"cell": {"a": 8.967, "b": 6.745, "c": 6.49, "beta": 108.62}, "sites": [["Hf", "4i", 0.2147, 0, 0.1036], ["V", "4i", 0.3473, 0, 0.7097], ["O", "4i", 0.2523, 0, 0.4434], ["O", "4i", 0.4573, 0, 0.2341], ["O", "8j", 0.2071, 0.3079, 0.1509], ["F", "4i", 0.0158, 0, 0.8301]], "relaxed_in": "r²SCAN", "starting_structure": "a calculated one from the Alexandria database"}, "values": {"mean_charges_e": {"Hf": 2.83, "V": 2.32, "O": -1.1, "F": -0.76}, "charges_of_unlike_sites_e": {"O1": -1.02, "O2": -1.06, "O3": -1.15}, "mean_basin_volumes_Å3": {"Hf": 9.6, "V": 7.6, "O": 14.7, "F": 14.1}}, "ground_state": {"method": "r²SCAN", "program": "our DFT code", "energy_above_hull_meV_per_atom": 10, "magnetic_order": "none"}, "notes_on_the_results": {"notes": ["The basins leave out 3% of the cell, where the density is under 0.001 electrons per bohr³."]}, "run_times": {"this_property": ["Our DFT code, r²SCAN single point with Bader charges (14 atoms, 243 k-points): 10 s on 16 vCPUs (AMD EPYC)."]}}